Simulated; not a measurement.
{"formula": "Sc4Mg3Sn", "space_group": "R-3m", "property": "orbital make-up of the electronic states", "method": {"name": "r²SCAN, with Löwdin's projections of the states", "program": "our DFT code", "known_error": "In our tests on 61 crystals, our DFT code and VASP agreed within 0.05 eV on a centre and 1 point on a share nine times in ten, but another choice of orbitals often changes a share by 10 to 60% of itself, and typically moves a centre by 0.1 eV, or by 0.3 for an early metal's d and 0.7 for a metal's p."}, "notes": ["Our DFT code projects the states on free atoms' orbitals, made orthogonal by Löwdin's method, and our own script averages over energy, so counts and shares are approximate.", "A shell's centre is the mean energy of the middle 80% of its filled states, over all its element's atoms, and its marks are the means around their 10% and 90% points. Its count includes its share of the bonds, so a formally empty shell has one too.", "Energies are from the Fermi level, and states are counted down to −17 eV. A shell may have gaps between its marks, so its centre is a mean and needn't be a level. Weight in a distant band can pull a mark far out, and the centre too.", "Densities of states are of both spins, and are converged to about 5%, except beside narrow peaks and in dips. Those at the Fermi level are averaged over about 0.1 eV, so beside a steep edge they take in its tail.", "The rest of the states lies in shells that aren't named, such as most elements' outer s, or in no orbital, as between the atoms. Most metals' empty p shells aren't projected on, so their neighbours' counts and shares take in part of that weight.", "The d shell of Sc is wide enough to take in part of the neighbours' states, so its weight in the filled states and at the Fermi level can be too high.", "These states are calculated without spin–orbit coupling, which would split Sn 5p."], "caution": "The crystal's structure or ground state is in some doubt; see the notes after the results.", "structure": {"cell": {"a": 5.037, "c": 24.711}, "sites": [["Sc", "6c", 0, 0, 0.1253], ["Sc", "6c", 0, 0, 0.3759], ["Mg", "3a", 0, 0, 0], ["Mg", "6c", 0, 0, 0.254], ["Sn", "3b", 0, 0, 0.5]], "relaxed_in": "r²SCAN", "starting_structure": "a calculated one from the Alexandria database"}, "values": {"filled_shells": {"Sc 3d": {"electrons_per_atom": 2.1, "centre_eV": -1.15, "lower_mark_eV": -3.2, "upper_mark_eV": -0.2}, "Sn 5s": {"electrons_per_atom": 1.5, "centre_eV": -7.95, "lower_mark_eV": -8.5, "upper_mark_eV": -5.3}, "Sn 5p": {"electrons_per_atom": 3.6, "centre_eV": -2.77, "lower_mark_eV": -4.5, "upper_mark_eV": -1.3}}, "states_at_the_fermi_level_per_eV_per_atom": 0.68, "mean_states_per_eV_per_atom_in_ranges_from_the_fermi_level": {"−1.5 to 0 eV": 0.68, "−0.3 to 0 eV": 0.72, "0 to 0.3 eV": 0.64, "0 to 1.5 eV": 1.01}, "shares_at_the_fermi_level_percent": {"Sc 3d": 80, "Sn 5p": 1, "the rest": 18}, "states_at_the_fermi_level_per_eV_per_atom_of_its_element": {"Sc 3d": 1.1, "Sn 5s": 0.003, "Sn 5p": 0.079}}, "ground_state": {"method": "r²SCAN", "program": "our DFT code", "energy_above_hull_meV_per_atom": 31, "magnetic_order": "antiferromagnetic", "kind_of_order_is_decided_in_this_method": false}, "notes_on_the_results": {"notes": ["Within 1.5 eV of the Fermi level the density of states, per eV and atom and averaged over about 0.1 eV, is highest (1.93) at the upper end of that range. Within 1.5 eV of the Fermi level it is lowest (0.38) at −1.45 eV.", "The remaining notes are on the crystal's structure and ground state.", "The magnetic order is undecided, since the lowest states are too close to rank with confidence. Only some starts reach its moments, and DFT often gives such a metal moments that the real one lacks, so this one's may not be real.", "In its magnetic order, a distortion strains the crystal by up to 1.7%, which is averaged out in the structure that is given."]}, "run_times": {"this_property": ["Our DFT code, r²SCAN single point with density of states (16 atoms, 175 k-points, 832-point k-mesh for the density of states, spin-polarised): 1.7 min on 16 vCPUs (AMD EPYC)."]}}